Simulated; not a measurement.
{"material": "amorphous La₃₈Ti₃₃Hf₂₉ oxide", "nominal_atomic_percent": {"Hf": 10.32, "La": 13.52, "O": 64.41, "Ti": 11.74}, "how_its_cells_were_made": "The learned potential PET-MAD-S 1.6 cooled 6 melts of about 102 atoms (starting temperature 4100 to 4500 K) at 90 to 99 K/ps, with its pressure corrected to DFT's, to 45% of their starting temperature, and then to 300 K in a few ps. VASP, in r²SCAN+rVV10 without spin, then relaxed each glass's atoms and volume at 0 K. Springs kept the hot anions from pairing. So fast a quench leaves more disorder than a real glass has, and the composition may really crystallise or unmix.", "cell": "Number 5 of 6. One cell's values scatter about the glass's.", "atoms_in_the_cell": {"Hf": 11, "La": 14, "O": 67, "Ti": 12}, "structure": {"method": "A learned potential's quench, last relaxed in r²SCAN+rVV10 by our DFT code.", "cubic_cell_side_angstrom": 11.236, "positions_angstrom": {"Hf": [[4.94, 7.93, 9.97], [7.69, 11.23, 8.37], [6.46, 9.6, 4.04], [0.55, 9.75, 7.26], [9.02, 10.96, 5.51], [2.56, 2.38, 6.27], [6.24, 7.03, 1.66], [1.15, 4.33, 9.49], [8.97, 2.69, 10.85], [7.53, 7.93, 6.98], [10.62, 6.32, 7.08]], "La": [[5.82, 11.2, 0.36], [10.16, 2.69, 7.56], [10.43, 8.02, 3.84], [7.65, 5.37, 4.57], [1.4, 11.09, 4.04], [4.18, 10.19, 7.18], [4.38, 5.38, 7.04], [4.12, 4.54, 3.38], [6.14, 1.98, 5.91], [9.86, 5.62, 1.06], [8.34, 8.32, 10.32], [2.12, 6.75, 1.15], [8.82, 0.38, 2.38], [10.85, 3.23, 3.71]], "O": [[9.11, 7.13, 5.85], [8.71, 6.6, 8.41], [8.65, 9.74, 7.4], [10.96, 2.75, 9.97], [3.83, 4.46, 0.87], [2.07, 2.76, 11.0], [5.93, 8.62, 0.37], [5.97, 4.85, 8.87], [3.49, 0.56, 0.51], [1.79, 5.91, 7.9], [0.96, 0.27, 10.81], [2.12, 10.09, 6.13], [1.84, 8.49, 3.32], [8.13, 7.18, 1.04], [9.86, 1.07, 4.33], [8.61, 9.53, 4.12], [10.77, 4.82, 8.4], [10.85, 9.97, 5.46], [4.3, 2.86, 7.55], [7.56, 1.72, 0.77], [2.03, 9.31, 0.48], [3.34, 4.52, 9.43], [10.92, 10.16, 2.38], [5.9, 0.46, 7.85], [6.35, 5.08, 2.43], [11.06, 0.16, 8.11], [10.33, 9.67, 10.51], [6.67, 7.61, 3.55], [5.45, 6.24, 11.06], [5.32, 2.5, 1.99], [0.73, 5.46, 11.05], [2.77, 4.18, 5.5], [8.4, 1.2, 6.83], [0.02, 4.67, 5.74], [6.54, 8.18, 8.78], [4.35, 9.87, 9.98], [7.11, 0.21, 4.75], [6.79, 10.45, 2.24], [6.24, 9.12, 6.08], [1.46, 5.39, 3.32], [8.09, 3.03, 3.28], [0.14, 7.93, 8.08], [11.1, 7.75, 1.27], [10.42, 3.31, 1.21], [3.13, 0.65, 8.95], [7.54, 10.45, 10.19], [1.99, 9.51, 8.79], [0.65, 1.47, 2.29], [2.96, 7.24, 10.26], [0.61, 7.18, 5.59], [10.03, 0.96, 0.37], [8.37, 4.16, 6.6], [3.91, 7.74, 7.97], [4.85, 2.64, 10.44], [8.43, 3.7, 9.16], [4.14, 7.04, 2.44], [5.58, 4.13, 5.14], [4.39, 9.57, 4.12], [9.73, 5.64, 3.3], [6.61, 6.19, 6.68], [2.82, 2.72, 2.64], [3.34, 6.64, 5.1], [7.94, 4.22, 0.5], [1.74, 2.8, 8.11], [0.94, 1.82, 5.32], [3.86, 1.05, 5.63], [9.0, 1.19, 9.34]], "Ti": [[4.82, 4.55, 10.46], [2.19, 7.56, 8.65], [0.48, 2.0, 0.6], [3.48, 2.41, 9.11], [2.74, 10.68, 10.43], [10.57, 0.17, 9.92], [7.01, 3.31, 1.87], [3.46, 8.04, 3.87], [0.25, 9.47, 0.81], [1.53, 5.65, 5.08], [7.69, 4.99, 8.12], [3.58, 2.52, 1.09]]}}, "density": {"method": "The volume that VASP's r²SCAN+rVV10 gave after the learned potential's quench.", "known_error": "It was 4% from the measured density (root mean square) in 45 oxide glasses and dense films.", "g_per_cm3": 6.5}, "thermal_conductivity": {"method": "Calculated by the harmonic theory of Allen and Feldman, in r²SCAN+rVV10 without spin, by our plane-wave PAW DFT code. That relaxed the cell's atoms again at its volume, to 0.003 eV/Å, and found its force constants by perturbation theory, at 500 eV and Γ. They were interpolated to 4×4×4 wavevectors, with the long-ranged forces of the Born charges. A mode's diffusivity sums its couplings to the others by the heat flux, and we gave that sum's delta function a Gaussian's standard deviation of 0.99 meV, which is four spacings of the lower half of the modes. The modes have Bose–Einstein statistics, and the structure is frozen at every temperature. Anharmonicity, the long free paths of sound waves, any electrons' heat and a film's interfaces are left out.", "known_error": "It usually reads low, and it failed its check on films. For about 55 bulk oxide glasses at room temperature, it gave a median 0.8 of the measured value, and 0.65 to 1.1 for eight in ten. About a quarter of those were measured as diffusivities, which we multiplied by our own heat capacities. For 19 oxide and nitride films the median was 0.8 too, but that range was 0.5 to 1.6, and it predicted the changes between one laboratory's films no better than assuming none. In–Zn and In–Ga–Zn oxides read 0.45 to 0.75, and no oxide of Hf or Zr could be checked. Other temperatures are nearly unchecked, and the cold values can be much lower still, as Si₃N₄'s was at 100 K.", "at_300_k_w_per_m_k": 0.772, "along_x_y_and_z_at_300_k_w_per_m_k": [0.778, 0.785, 0.751], "by_temperature_w_per_m_k": {"100 K": 0.395, "150 K": 0.537, "200 K": 0.642, "250 K": 0.718, "300 K": 0.772, "400 K": 0.839, "500 K": 0.876, "600 K": 0.899}}, "dielectric_response": {"method": "Perturbation theory in r²SCAN+rVV10 by our DFT code, on a shifted 2×2×2 mesh, with the ions' part from the harmonic modes at Γ. One soft mode can dominate that part in a cell.", "known_error": "These weren't themselves checked against measurements. In 356 oxide cells both constants were a median 2% above those of a method in VASP, whose static constant erred by about 25% against measured oxides. That one was 1.6 to 1.8 times too high for five of nine films with much La or Zr, and only 0.4 to 0.6 of the four highest measured constants, those of Nb₂O₅, SrTa₂O₆, LaLuO₃ and a bismuth borate.", "electronic_dielectric_constant": 4.48, "static_dielectric_constant": 24.5, "mean_born_charges_e": {"Hf": 4.94, "La": 4.3, "O": -2.52, "Ti": 4.53}}, "run_times": ["r²SCAN+rVV10 relaxation, perturbation theory with a field and Allen–Feldman sums in our DFT code (104 atoms): 881 s on 16 vCPUs (AMD EPYC)."]}